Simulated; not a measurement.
{"formula": "PtSnO4", "space_group": "Cmmm", "property": "band gap", "method": {"name": "HSE06, without phonons or spin–orbit coupling, but for the values that name the coupling", "program": "dft", "known_error": "We have no test on such crystals, and in our tests on nine compounds of Pd, Pt or Ir without moments, none an oxide, fluoride or chloride, HSE06 missed the measured gap by 0.3 eV on average, either way."}, "notes": ["The change that spin–orbit coupling makes to the gap is from HSE06 made self-consistent with it.", "Coordinates of k are in the reciprocal axes of the conventional cell.", "The remaining notes are on the crystal's structure and ground state.", "The ground state's two gaps alone don't show whether spin–orbit coupling has inverted the bands."], "structure": {"cell": {"a": 6.539, "b": 6.599, "c": 3.198}, "sites": [["Pt", "2a", 0, 0, 0], ["Sn", "2c", 0.5, 0, 0.5], ["O", "4g", 0.3047, 0, 0], ["O", "4j", 0, 0.1862, 0.5]], "relaxed_in": "r²SCAN", "starting_structure": "a calculated one from the Open Quantum Materials Database"}, "values": {"band_gap_eV": 1.44, "gap_type": "direct", "valence_top_at": "zone-boundary point k = (0, 1, 0)", "conduction_bottom_at": "zone-boundary point k = (0, 1, 0)", "least_direct_gap_eV": 1.44, "band_gap_with_spin_orbit_eV": 1.64, "least_direct_gap_with_spin_orbit_eV": 1.64}, "ground_state": {"method": "r²SCAN", "program": "dft", "energy_above_hull_meV_per_atom": 27, "band_gap_eV": 0.16, "band_gap_with_spin_orbit_eV": 0.44, "magnetic_order": "none"}, "run_times": {"this_property": ["HSE06 single point (6 atoms, 216 k-points): 5 s on 16 vCPUs (AMD EPYC).", "HSE06+SOC single point (6 atoms, 216 k-points): 31 s on 16 vCPUs (Intel Xeon).", "Together these used 9.6 vCPU-minutes."]}}